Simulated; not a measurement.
{"fragment": "SiH3N(CH3)2", "formula": "SiC2H9N", "covered_by": "N(CH3)2*, 4 in the cell, or 3.8 a nm²", "face": "δ-Ni₂Si(100)", "about": "Part of a network of reactions for the thermal atomic layer deposition of Ni2Si on itself. The slab was cut from the crystal at rev-vdW-DF2's lattice (a = 5.016, b = 3.715, c = 7.040 Å), and is 6.9 Å thick, with its lowest 44% of atoms held and Ni outermost. In rev-vdW-DF2 it had the lowest surface energy, by only 1 to 3%, of 57 endings of 9 low-index faces that aren't polar, each in its smallest cell, at chemical potentials midway between those of the film's equilibria with its two neighbouring solids. In rev-vdW-DF2's tests of this slab with Cl, CO and an adatom, a finer k-mesh than the energies' moved an energy of adsorption by up to 0.007 eV (0.5%), a wider cell (where the site was the same) by 0.009 eV (0.7%), and more held layers by 0.07 eV (5.0%), where the percentages are of those energies' mean size. The film is taken to be this form of the crystal, though it may grow in another, or be amorphous.", "method": "Plane-wave PAW DFT in our DFT code. rev-vdW-DF2 made the structures and vibrations, from starts that learned potentials proposed, and r²SCAN+rVV10, optB88-vdW and RPBE are single points on those structures. optB88-vdW is close kin to rev-vdW-DF2, so their agreement shows little. RPBE has no dispersion, so it binds large fragments too weakly, to the slab and to each other. A star marks what is adsorbed. Energies are electronic, with no zero-point energy unless they say so. PET-MAD ran with D3 dispersion. The slab is Ni48Si24, with its lowest 32 atoms held, in a cell of 1.05 nm² by 27.5 Å, with a dipole correction. Its k-mesh is 2×2 shifted for structures and 3×3 for energies, which are extrapolated from a Gaussian smearing of 0.2 eV. Each energy had a search for lower electronic states. rev-vdW-DF2's also tested for a magnet, and the other methods have spin only where it found one. In a bond or a structure the slab's atoms are marked (s) and the layer's (l), and z is from the slab's highest atom under the layer alone. Atoms count as bonded within 1.22 times the sum of their covalent radii plus 0.1 Å, and hollows of different stacking aren't told apart. Wavenumbers are with the slab held still, so by the reduced mass the stretch of a bond to one of its atoms is too low, by up to about half where that atom is much the lighter. The layer is held still too, so the stretch of a heavy atom's bond to one of its light atoms can be several times too low. The layer's copies are spectators, and whatever the equation names is added to them. Every structure has that same count, which stay whole on the slab but are arranged anew, and its energy is taken against the layer alone, as its own search arranged it, which needn't be the lowest way. What is added can squeeze the spectators into the rest of a small cell, which can cost more than on a wide face at this coverage. Only a metal atom that is added, bare or in a complex, may bond to spectators, and not if one of its ligands is their like. Any other bond to one counts as another species, and so as another step. Whether such a layer would form, or last at a process's temperature, isn't tested here.", "the_layer_alone_in_rev-vdW-DF2": {"copies_by_their_bonds": {"N to 1 Ni and 1 Si": 2, "N to 2 Ni": 2}}, "known_errors": ["Against 9 binding energies of H, O and small molecules on Ru, Rh and Ir, derived from measurements, the mean absolute error was 0.33 eV (29% of the mean size) in rev-vdW-DF2, 0.49 (43%) in r²SCAN+rVV10, 0.33 (29%) in optB88-vdW and 0.29 (25%) in RPBE. In rev-vdW-DF2, all of them were too strong. RPBE's error is mostly that of NH₃ and two alkanes, which it binds too weakly or not at all. In rev-vdW-DF2, 7 differences between them of over 0.2 eV (0.61 on average) were 25% off, and 100% had the right sign. So rev-vdW-DF2 missed our pass mark (0.2 eV and 25%, with differences under 50% off and 85% right in sign). Trends between faces are barely tested. No measured case had a halogen, a precursor or a large ligand, or was on Mo or a compound.", "That check is of clean faces. Among spectators only two values were checked, water's binding among O on Ru and CO's barrier to burning among O on Rh (with 0.44 of a layer, against the measured 0.5), and the mean absolute error was 0.18 eV (20% of the mean size) in rev-vdW-DF2, 0.33 (37%) in r²SCAN+rVV10, 0.18 (21%) in optB88-vdW and 0.27 (30%) in RPBE. These are too few for a pass.", "A lower arrangement may exist. A fragment that is no step's reactant has seldom had such a start.", "Of 161 random states and tops on covered faces, a search twice as long from another seed found one lower by over 0.1 eV for 29 (18%), by 1.12 eV at most, and only a higher one for 25. It found one for 1 of the 2 that had none.", "In 14 random cases with no spin in the narrower cells, VASP's r²SCAN+rVV10 gave the saddles' heights over their two ends within 0.008 eV of this program's on average (1.0% of their mean size), and 0.04 eV at worst."], "search": "The learned potential PET-MAD relaxed 56 starts, and then 64 changes to the lowest. The starts brought the free molecule down onto the layer or into a hole in it, or took its poses from the clean face, so a lower form may lie behind a barrier. One more had DFT's state on the clean face, held while the spectators settled. Some were set aside, as it broke up (4 starts); one of the slab's atoms left its site (2 starts); it bonded to a spectator (1 start). Another learned potential relaxed the lowest again. DFT relaxed 5 of the proposed structures.", "reaction": "SiH3N(CH3)2(g) → SiH3N(CH3)2*", "its_energy_eV": {"covered": {"rev-vdW-DF2": -1.34, "r²SCAN+rVV10": -1.77, "optB88-vdW": -1.42, "RPBE": 0.43, "range": "2.20 eV, 177% of their mean size (0.43 eV without RPBE)", "signs": "differ, but only by RPBE's"}, "clean": {"rev-vdW-DF2": -2.26, "r²SCAN+rVV10": -2.56, "optB88-vdW": -2.16, "RPBE": -1.14}}, "rise_from_the_clean_face_eV": {"rev-vdW-DF2": 0.92, "r²SCAN+rVV10": 0.79, "optB88-vdW": 0.73, "RPBE": 1.57, "range": "0.84 eV, 84% of their mean size (0.19 eV without RPBE)", "signs": "agree"}, "entrance": {"about": "A rough estimate of what it costs to get through the layer. PET-MAD pressed the molecule through the layer onto the slab and lifted it off in several ways, and DFT relaxed only the highest point of the lowest one or two, with the height of its centre held and springs that keep its bonds from stretching far, which can raise it. A point whose layer then moved by over 0.8 Å is passed over, so the easiest way in may be lower. It lay 2.5 Å from the slab. That is no saddle, it includes any rearranging of the layer, and the factor has no entropy. In rev-vdW-DF2 it takes 1.0 eV/Å to hold it there, so it's on a steep slope, and the top lies elsewhere. The layer moved by up to 0.6 Å in that relaxation, so a point further in may lie higher.", "above_the_free_molecule_eV": {"rev-vdW-DF2": 0.4, "r²SCAN+rVV10": 0.12, "optB88-vdW": 0.34, "RPBE": 1.75, "range": "1.63 eV, 250% of their mean size (0.28 eV without RPBE)", "signs": "agree"}, "°C": [200, 300, 400], "log10_Boltzmann_factor": {"rev-vdW-DF2": [-4.2, -3.5, -3.0], "r²SCAN+rVV10": [-1.3, -1.0, -0.9], "optB88-vdW": [-3.6, -3.0, -2.6], "RPBE": [-18.7, -15.4, -13.1], "range": [17.4, 14.4, 12.2], "range_without_RPBE": [2.9, 2.5, 2.1]}}, "in_rev-vdW-DF2": {"bonded": "Si to 2 Ni; H to 1 Ni (×2)", "bonded_on_the_clean_face": "N to 1 Ni; Si to 2 Ni and 1 Si; H to 1 Ni (×2)", "bonds_to_the_slab_Å": {"Si10–Ni(s)": [2.27, 2.4], "H12–Ni(s)": [1.52], "H13–Ni(s)": [1.54]}, "own_bonds_Å": {"C1–N5": 1.45, "N5–C6": 1.45, "N5–Si10": 1.75, "Si10–H11": 1.49, "Si10–H12": 1.76, "Si10–H13": 1.77}, "bader_charge_e": -0.06, "bader_charges_e": {"C1": 0.36, "N5": -1.42, "C6": 0.36, "Si10": 2.18}, "work_function_eV": {"the_layer_alone": 3.63, "with_it": 3.65}, "wavenumbers_cm-1": "68 80 129 142 149 180 213 254 293 340 373 419 501 629 702 826 945 976 1006 1058 1083 1124 1185 1266 1393 1416 1419 1428 1450 1472 1724 1809 2181 2844 2856 2875 2887 2992 3005", "to_the_nearest_spectators_Å": ["H12–H(l) 1.85", "H11–H(l) 1.97", "N5–H(l) 2.23"], "structure_Å": "C1 0.00 0.00 3.28; H2 0.97 0.41 3.62; H3 -0.27 0.50 2.35; H4 -0.75 0.26 4.06; N5 0.08 -1.43 3.07; C6 0.59 -2.15 4.22; H7 -0.02 -1.96 5.13; H8 1.64 -1.85 4.46; H9 0.59 -3.23 4.04; Si10 -0.59 -2.33 1.73; H11 -1.53 -3.27 2.39; H12 -1.78 -1.06 1.47; H13 0.73 -3.51 1.66; Ni(s) -1.52 -1.21 -0.02; Ni(s) 0.81 -3.43 0.12; H(l) -2.68 0.30 2.36; H(l) -1.91 -5.19 2.67; H(l) 2.06 -0.94 2.16"}, "doubts": ["Some of these results are doubtful; see the notes after them."], "notes_on_the_results": {"doubts": ["SiH3N(CH3)2*, with the layer, moves an atom of the slab by about 0.93 Å, so it doesn't simply lie on the face as that was cut.", "In rev-vdW-DF2 1 of 5 starts of SiH3N(CH3)2* on the clean face didn't stay as they were. The lowest of those became SiH2N(CH3)2* + H*, 0.04 eV below the given state, which may be short-lived.", "On PET-MAD 17 of 112 starts of SiH3N(CH3)2* on the clean face broke up, so it may split as it lands. Its state is only the lowest that stayed whole."]}, "run_times": ["a search for a fragment's layers with the learned potential PET-MAD (144 atoms): 4,009 s on 16 vCPUs (AMD EPYC).", "anneals by molecular dynamics, and relaxations with a learned potential, and not DFT (108 atoms): 67 s on one shared H100.", "relaxations with a learned potential, and not DFT, 2 runs (108 to 121 atoms): 1 to 2 s each on one shared H100.", "rev-vdW-DF2 relaxation of a slab in our DFT code, 10 runs (108 to 121 atoms): 84 to 499 s each on 16 vCPUs (AMD EPYC, Intel Xeon).", "rev-vdW-DF2 single point on a slab in our DFT code, with a search for lower electronic states, 6 runs (108 to 121 atoms): 29 to 593 s each on 16 vCPUs (AMD EPYC, Intel Xeon).", "a search for a fragment's poses with the learned potential PET-MAD (85 atoms): 817 s on 16 vCPUs (AMD EPYC).", "a search for a fragment's poses among spectators with the learned potential PET-MAD (121 atoms): 1,201 s on 16 vCPUs (Intel Xeon).", "a search for spectators' places around a held fragment with the learned potential PET-MAD (121 atoms): 226 s on 16 vCPUs (Intel Xeon).", "r²SCAN+rVV10 single point on a slab in our DFT code, with a search for lower electronic states, 4 runs (108 to 121 atoms): 163 to 409 s each on 16 vCPUs (AMD EPYC, Intel Xeon).", "optB88-vdW single point on a slab in our DFT code, with a search for lower electronic states, 4 runs (108 to 121 atoms): 49 to 95 s each on 16 vCPUs (AMD EPYC, Intel Xeon).", "RPBE single point on a slab in our DFT code, with a search for lower electronic states, 4 runs (108 to 121 atoms): 42 to 51 s each on 16 vCPUs (AMD EPYC).", "rev-vdW-DF2 force constants of an adsorbate by finite differences in our DFT code, 3 runs (121 atoms): 368 to 681 s each on 16 vCPUs (AMD EPYC).", "rev-vdW-DF2 relaxation with a molecule's height held in our DFT code, with the learned potential PET-MAD choosing the steps, 2 runs (121 atoms): 175 to 707 s each on 16 vCPUs (Intel Xeon)."]}